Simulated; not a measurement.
{"formula": "Sr4O3F2", "space_group": "C2/m", "property": "Bader charges", "method": {"name": "r²SCAN, with Bader's analysis of the density", "program": "our DFT code", "known_error": "In our tests on over 100 crystals, our DFT code's and VASP's mean charges of an element differed by 0.01 e in the median, and by about 0.3 e at most, in perchlorates, where our DFT code's match a calculation with all the electrons."}, "notes": ["A Bader charge is not an oxidation state: in a salt it's usually smaller, and in an alloy it also counts how the atoms share the space.", "Our own script averages the atoms' charges, and gives any maximum of the density on a bond between two like atoms of a non-metal or metalloid to those atoms.", "The remaining notes are on the crystal's structure and ground state.", "The gap in r²SCAN is typically 20 to 30% too narrow, by our tests."], "structure": {"cell": {"a": 12.256, "b": 3.626, "c": 9.265, "beta": 124.14}, "sites": [["Sr", "4i", 0.2321, 0, 0.2953], ["Sr", "4i", 0.4093, 0, 0.1099], ["O", "2a", 0, 0, 0], ["O", "4i", 0.2007, 0, 0.8166], ["F", "4i", 0.3634, 0, 0.62]], "relaxed_in": "r²SCAN", "starting_structure": "a calculated one from the Alexandria database"}, "values": {"mean_charges_e": {"Sr": 1.58, "O": -1.52, "F": -0.87}, "mean_basin_volumes_Å3": {"Sr": 17.7, "O": 19.4, "F": 17.5}}, "ground_state": {"method": "r²SCAN", "program": "our DFT code", "energy_above_hull_meV_per_atom": 81, "magnetic_order": "none"}, "notes_on_the_results": {"notes": ["The basins leave out 4% of the cell, where the density is under 0.001 electrons per bohr³."]}, "run_times": {"this_property": ["Our DFT code, r²SCAN single point with Bader charges (9 atoms, 240 k-points): 15 s on 4 vCPUs (AMD EPYC)."]}}